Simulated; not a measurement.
{"formula": "PbIn2Cl4", "space_group": "Pbam", "property": "refractive index and optical absorption", "method": {"name": "r²SCAN with spin–orbit coupling, by independent particles, with the shift that would give HSE06's gap without the coupling, and without excitons, local fields or phonons", "program": "dft", "known_error": "In our tests it missed 15 measured gaps of compounds of Tl, Pb or Bi by 0.4 eV on average, mostly too low, and eight refractive indices were 4% too high."}, "notes": ["Each transition is smeared by 0.1 eV, which limits how well an onset is placed.", "In our tests on five halides of Tl or Pb, HSE06's gap with the coupling was 0.4 to 1.0 eV narrower than the measured one.", "The remaining notes are on the crystal's structure and ground state.", "Without spin–orbit coupling, the gap in r²SCAN+rVV10 of a halide of Tl or Pb is typically about 10% too narrow.", "With spin–orbit coupling a gap in r²SCAN+rVV10 is usually too narrow, so it needn't be nearer the real one than the gap without."], "structure": {"cell": {"a": 8.245, "b": 12.388, "c": 4.309}, "sites": [["Pb", "2a", 0, 0, 0], ["In", "4h", 0.0724, 0.3165, 0.5], ["Cl", "4g", 0.1392, 0.7882, 0], ["Cl", "4h", 0.2022, 0.0793, 0.5]], "relaxed_in": "r²SCAN+rVV10", "starting_structure": "a calculated one from the Alexandria database"}, "values": {"refractive_index_at_long_wavelengths": 2.16, "electronic_permittivity": 4.65, "refractive_index_at_589_nm": 2.3, "refractive_index_at_589_nm_by_polarisation": {"along a": 2.3, "along b": 2.25, "along c": 2.33}, "birefringence_at_long_wavelengths": 0.049, "birefringence_at_589_nm": 0.08, "abbe_number": null, "onset_of_direct_absorption_at_1_per_μm_eV": 2.8, "onset_above_band_gap_eV": 0.23, "onset_of_direct_absorption_at_10_per_μm_eV": 3.56, "direct_absorption_at_589_nm_per_μm": 0, "efficiency_of_an_ideal_solar_cell_0.5_μm_thick_by_direct_absorption_percent": 6.7}, "ground_state": {"method": "r²SCAN+rVV10", "program": "dft", "energy_above_hull_meV_per_atom": 57, "magnetic_order": "none"}, "notes_on_the_results": {"notes": ["Every transition is moved up by 0.38 eV, which without the coupling would make the least direct gap 2.89 eV, as in HSE06. The coupling narrows r²SCAN's least direct gap by 0.18 eV, to 2.33 eV, which the shift makes 2.71 eV. It narrows r²SCAN's band gap by 0.33 eV, and the same change turns the 2.89 eV in HSE06 into 2.57 eV.", "Some polarisation reaches 1 per μm at 2.76 eV, and at 3.04 eV all of them do, a spread of 0.28 eV. By axis, it is first reached at 2.78 eV along a, 3.04 eV along b and 2.76 eV along c.", "Up to 10 eV, the mean ε₂, smoothed by 0.1 eV, has peaks of 5.1 at 4.4 eV and 7.1 at 5.5 eV.", "The mean index rises by 0.1363 from 656 to 486 nm, for an Abbe number of 9.5, which doesn't count, since the crystal absorbs at or near those wavelengths.", "Sunlight (AM1.5G) offers 5.4 mA/cm² above the band gap of 2.57 eV, of which a film 500 nm thick on a mirror, with no reflection at its front, absorbs 3.2 by direct transitions. With only the radiative loss of a perfect absorber with that gap, a film's efficiency would be 6.7%.", "Without the coupling, by the same functional and shift, absorption would reach 1 per μm at 2.95 eV, which is 0.06 eV above its band gap of 2.89 eV; the spread between polarisations would be 0.43 eV; the index at 589 nm would be 2.26; the Abbe number would be 11.1; a film's efficiency would be 5.1%."]}, "run_times": {"this_property": ["r²SCAN single point, 2 runs (14 atoms): 14 s (30 k-points) and 27 s (135 k-points) on 4 vCPUs (Intel Xeon).", "r²SCAN single point with band energies (14 atoms, 30 k-points, bands at 49 k-points): 11 s on 16 vCPUs (Intel Xeon).", "r²SCAN single point with band energies (14 atoms, 30 k-points, bands at 12 k-points): 19 s on 4 vCPUs (Intel Xeon).", "HSE06 single point with band energies (14 atoms, 30 k-points, bands at 6 k-points): 77 s on 16 vCPUs (AMD EPYC 7571).", "r²SCAN+SOC single point with band energies (14 atoms, 30 k-points, with a search for the band edges over many further k-points): 29 s on 16 vCPUs (Intel Xeon).", "r²SCAN+SOC single point with independent-particle optics (14 atoms, 48 k-points, 1,296-point k-mesh for the optics, 290 bands): 19 min on 16 vCPUs (Intel Xeon).", "r²SCAN single point with independent-particle optics (14 atoms, 48 k-points, 1,296-point k-mesh for the optics, 145 bands): 1.9 min on 16 vCPUs (Intel Xeon).", "r²SCAN single point with independent-particle optics (14 atoms, 40 k-points, 20-point k-mesh for the optics, 145 bands, k·p interpolation between the k-points): 98 s on 4 vCPUs (Intel Xeon).", "Together these used 6.3 vCPU-hours."]}}